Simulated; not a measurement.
{"formula": "Hf4CuC3", "space_group": "P6_3/mmc", "property": "orbital make-up of the electronic states", "method": {"name": "r²SCAN, with Löwdin's projections of the states", "program": "our DFT code", "known_error": "In our tests on 61 crystals, our DFT code and VASP agreed within 0.05 eV on a centre and 1 point on a share nine times in ten, but another choice of orbitals often changes a share by 10 to 60% of itself, and typically moves a centre by 0.1 eV, or by 0.3 for an early metal's d and 0.7 for a metal's p."}, "notes": ["Our DFT code projects the states on free atoms' orbitals, made orthogonal by Löwdin's method, and our own script averages over energy, so counts and shares are approximate.", "A shell's centre is the mean energy of the middle 80% of its filled states, over all its element's atoms, and its marks are the means around their 10% and 90% points. Its count includes its share of the bonds, so a formally empty shell has one too.", "Energies are from the Fermi level, and states are counted down to −12 eV, or −17 for Hf 5d and C 2p. A shell may have gaps between its marks, so its centre is a mean and needn't be a level. Weight in a distant band can pull a mark far out, and the centre too.", "Densities of states are of both spins, and are converged to about 5%, except beside narrow peaks and in dips. Those at the Fermi level are averaged over about 0.1 eV, so beside a steep edge they take in its tail.", "The rest of the states lies in shells that aren't named, such as most elements' outer s, or in no orbital, as between the atoms. Most metals' empty p shells aren't projected on, so their neighbours' counts and shares take in part of that weight.", "These states are calculated without spin–orbit coupling, which would split Hf 5d."], "values": {"filled_shells": {"Hf 5d": {"electrons_per_atom": 2.9, "centre_eV": null, "lower_mark_eV": null, "upper_mark_eV": -0.6}, "Cu 3d": {"electrons_per_atom": 9.6, "centre_eV": -3.31, "lower_mark_eV": -3.9, "upper_mark_eV": -2.6}, "C 2p": {"electrons_per_atom": 3.3, "centre_eV": -3.24, "lower_mark_eV": -5.2, "upper_mark_eV": -1.9}}, "states_at_the_fermi_level_per_eV_per_atom": 0.39, "mean_states_per_eV_per_atom_in_ranges_from_the_fermi_level": {"−1.5 to 0 eV": 0.28, "−0.3 to 0 eV": 0.37, "0 to 0.3 eV": 0.35, "0 to 1.5 eV": 0.35}, "shares_at_the_fermi_level_percent": {"Hf 5d": 62, "C 2p": 11, "Cu 3d": 4, "the rest": 23}, "states_at_the_fermi_level_per_eV_per_atom_of_its_element": {"Hf 5d": 0.48, "Cu 3d": 0.12, "C 2p": 0.12}}, "structure": {"cell": {"a": 3.289, "c": 23.772}, "sites": [["Hf", "4e", 0, 0, 0.1651], ["Hf", "4f", "1/3", "2/3", 0.0547], ["Cu", "2c", "1/3", "2/3", 0.25], ["C", "2a", 0, 0, 0], ["C", "4f", "1/3", "2/3", 0.6145]], "relaxed_in": "r²SCAN", "starting_structure": "a calculated one from the Open Quantum Materials Database"}, "ground_state": {"method": "r²SCAN", "program": "our DFT code", "energy_above_hull_meV_per_atom": 86, "magnetic_order": "none"}, "notes_on_the_results": {"notes": ["Part of Hf 5d lies far down, among the s bands, which pull its lower mark down to −9.1 eV, and can pull its centre too, which comes out at −3.35 eV, so neither is given as a value.", "Within 1.5 eV of the Fermi level the density of states, per eV and atom and averaged over about 0.1 eV, is highest (0.48) at +1.00 eV. Within 1.5 eV of the Fermi level it is lowest (0.16) at −1.05 eV."]}, "run_times": {"this_property": ["Our DFT code, r²SCAN single point with density of states (16 atoms, 432 k-points, 1,587-point k-mesh for the density of states): 58 s on 16 vCPUs (Intel Xeon)."]}}